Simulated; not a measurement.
{"material": "amorphous SiO₂/largely crystalline HfO₂ with an oxide layer of Sc", "family": "dipole layers between amorphous silica and largely crystalline hafnia", "design": {"dopant": "Sc", "codopant": null, "share": 50}, "added_cations_1e14_per_cm2": {"Sc": 7.26}, "method": "Learned potentials made this structure. NEP89 quenched the two films, and PET-MAD relaxed them, and then, with every mass set to 25 u, melted the middle of the stack at 5000 K, held it at 3200 K for 4.5 ps, cooled it to 1400 K in 9 ps and then to 100 K, and relaxed it. r²SCAN at 500 eV (PAW, Γ point, dipole correction) then relaxed it for up to 12 steps, towards 0.12 eV/Å. Atoms tagged 0 stayed where the potentials put them, and those tagged 2 moved as one body. The undoped stacks' and crystalline oxides' values were calculated beforehand in the DFT code, with the same PAW files. A threshold shift is the vacuum step of a blank, which is the same stack with a layer of HfO₂, less this stack's.", "check_against_measurements": "This method missed its check: for six elements, differences between mean shifts were 0.32 V off, where 0.25 was allowed and predicting no change gives 0.44. That supports a large change's direction, and not its size. The other quantities are unchecked. Measured with Sc alone, in other stacks: −0.05 V for a whole film of its oxide, with fixed charge taken out (Adachi et al., ECS Transactions 11(4), 157, 2007).", "limits": "There is no silicon channel, gate metal or fixed charge, and the layer was put at the interface by hand. The potentials have no explicit long-range electrostatics. PET-MAD's energies favour large dipoles more than r²SCAN's do, so it probably exaggerates differences between layers. The slab's free faces can set its gap. The melt's height is fixed by an assumed volume for each oxide, which the added thickness mostly repeats.", "note": "This is one small glass. Its step scatters from glass to glass by 0.6 to 1.2 V, depending on the layer, so only the mean of many is a prediction. A state's shares are as the DFT code divides it among the atoms, and another division would give other shares.", "zero_of_the_shifts": "The blank only adds HfO₂ to HfO₂, which should shift nothing, yet its vacuum step lies 0.26 ± 0.05 V from that of the stack with no layer, for an unknown cause. So the zero of these shifts is unsure by about that much, and those from the blank were mostly more negative than the measured ones. This layer's mean shift is negative from the blank and positive from the stack with no layer, so the calculation doesn't show which way it moves a threshold.", "threshold_shift_of_all_cells_V": {"mean": -0.062, "standard_error": 0.065, "cells": 127, "mean_from_the_stack_with_no_layer": 0.209}, "r2SCAN": {"vacuum_step_hafnia_less_silica_eV": -1.614, "slab_gap_eV": 4.027, "highest_filled_state_shares": {"O": 0.95, "Si": 0.01, "Hf": 0.02, "Sc": 0.02}, "lowest_empty_state_shares": {"O": 0.39, "Si": 0.0, "Hf": 0.61, "Sc": 0.0}, "threshold_shift_V": 0.443, "largest_force_left_eV_per_angstrom": 0.094, "dopants": {"Sc": {"effective_coordination_number": 4.95, "oxygen_bond_angstrom": 2.061, "share_of_its_oxygens_on_Si": 0.4, "share_of_its_oxygens_on_Hf": 0.57}}, "Si_O_Si_bridges": 41, "oxygens_on_one_Si": 14, "O_O_bonds": 0}, "structure_from_the_learned_potentials": {"cell_angstrom": [10.5, 10.5, 28.0], "elements": "O O O O O Si Si O O O O O O O Si O O Si O O O Si Si Si Si O O Si O O O Si O Si O O O O O O O Si O O O Si O Si O O Si Si O O Si O Si O O Si Si O O O Si O Si O O Si O Si Hf Hf Hf Hf Hf O O O O Hf O O Hf O Hf Hf Hf O O O O Hf O Hf O O O O O O O O O O O O O O O Hf Hf O Hf O Hf O O O Hf O Hf O O O O Hf O Hf O Hf Hf Hf O O O O O O O O O Hf Sc O O Sc Sc O O O Sc O Sc O O O Sc O Sc O O Sc", "tags": "11101111001111100001111010001011000001101101100001000001001011000110000121212121212221212211122211122221221121121221221211112211111121221221221111111111111111111111", "positions_angstrom": [[2.936, 8.414, 12.513], [2.418, 9.906, 10.34], [2.308, 4.544, 9.769], [6.349, 4.383, 5.536], [7.114, 0.094, 12.388], [3.382, 9.703, 11.646], [2.228, 7.467, 13.629], [9.208, 6.561, 11.454], [3.03, 7.819, 5.888], [0.044, 4.913, 8.266], [10.138, 0.324, 9.715], [9.766, 2.858, 14.338], [7.191, 2.883, 15.544], [5.819, 4.627, 14.069], [10.279, 1.821, 10.318], [4.617, 9.996, 6.056], [5.6, 1.878, 5.542], [1.66, 4.864, 8.322], [2.139, 3.711, 7.29], [3.312, 6.546, 14.451], [7.52, 8.473, 11.302], [6.535, 3.186, 14.094], [2.583, 9.823, 8.732], [7.954, 4.515, 5.8], [8.402, 7.443, 10.374], [3.749, 8.804, 8.237], [10.024, 2.492, 7.222], [2.183, 3.877, 5.669], [7.222, 6.739, 9.446], [4.959, 3.397, 7.615], [9.763, 1.84, 11.853], [10.126, 5.981, 12.676], [3.728, 3.622, 5.239], [8.817, 10.15, 5.936], [9.662, 0.844, 5.204], [1.021, 2.878, 5.074], [1.15, 9.013, 8.234], [5.343, 2.103, 13.782], [6.81, 9.142, 8.76], [2.187, 6.271, 7.727], [1.139, 6.588, 12.739], [2.623, 3.14, 10.574], [5.723, 0.973, 8.014], [9.506, 8.309, 9.547], [3.101, 0.831, 8.145], [6.803, 7.678, 8.087], [1.872, 5.429, 5.261], [10.202, 9.527, 8.718], [5.679, 7.827, 6.918], [1.331, 2.22, 10.177], [5.149, 3.364, 5.987], [10.038, 2.383, 5.594], [9.385, 9.998, 7.437], [8.171, 4.303, 7.415], [5.798, 0.552, 6.432], [4.007, 2.48, 9.881], [9.48, 3.697, 8.163], [8.848, 3.365, 5.054], [7.657, 3.162, 12.891], [4.233, 8.568, 6.723], [7.493, 9.051, 12.87], [9.296, 2.92, 9.575], [7.244, 10.468, 6.053], [8.555, 5.945, 5.283], [9.135, 7.288, 6.003], [2.79, 3.257, 12.147], [4.36, 1.957, 8.389], [8.223, 7.359, 7.362], [0.26, 7.228, 6.18], [1.817, 6.752, 6.216], [8.934, 8.699, 5.201], [9.271, 3.055, 12.819], [0.798, 1.428, 22.51], [4.843, 4.857, 18.814], [3.393, 3.178, 21.425], [10.064, 8.287, 18.732], [8.641, 6.678, 21.402], [3.579, 3.155, 19.182], [2.276, 4.927, 21.13], [6.479, 8.781, 17.668], [7.521, 4.929, 21.117], [4.548, 5.271, 15.393], [4.763, 3.182, 22.899], [7.206, 10.172, 22.935], [6.058, 1.426, 22.521], [9.203, 10.146, 19.064], [3.394, 6.68, 21.422], [7.41, 3.075, 17.549], [8.639, 10.178, 21.401], [1.95, 3.176, 22.946], [6.625, 1.108, 17.907], [8.852, 8.03, 16.992], [9.647, 10.17, 15.781], [6.058, 4.928, 22.519], [10.008, 3.178, 22.877], [0.802, 4.926, 22.512], [3.737, 8.313, 17.156], [6.058, 4.709, 17.15], [0.783, 3.3, 16.224], [4.803, 1.434, 20.94], [4.803, 8.428, 20.938], [7.207, 6.678, 22.933], [1.948, 6.678, 22.939], [1.145, 0.969, 17.534], [7.522, 8.427, 21.114], [10.05, 1.431, 20.92], [0.908, 3.386, 18.833], [9.024, 1.699, 17.202], [10.051, 8.432, 20.922], [6.066, 3.216, 19.099], [1.88, 0.977, 14.958], [6.059, 8.426, 22.517], [7.314, 6.559, 17.422], [7.206, 3.179, 22.935], [0.802, 8.429, 22.51], [3.558, 6.747, 19.306], [3.391, 10.181, 21.422], [4.762, 10.181, 22.894], [6.036, 6.789, 15.896], [1.947, 10.179, 22.943], [2.559, 10.217, 16.384], [8.802, 6.659, 19.213], [4.856, 1.49, 18.81], [4.036, 10.146, 19.321], [10.009, 6.679, 22.876], [4.762, 6.68, 22.898], [3.425, 5.191, 17.294], [4.889, 8.34, 18.845], [4.09, 9.952, 15.105], [2.187, 6.883, 17.693], [1.444, 8.345, 14.78], [10.204, 5.003, 18.756], [8.639, 3.179, 21.402], [10.289, 1.678, 18.801], [2.275, 1.43, 21.127], [10.05, 4.926, 20.924], [8.85, 3.249, 19.248], [2.277, 8.432, 21.129], [4.801, 4.933, 20.939], [3.678, 1.279, 17.195], [10.006, 10.184, 22.876], [7.522, 1.428, 21.124], [6.787, 10.269, 15.433], [7.957, 10.267, 16.964], [5.52, 8.689, 15.663], [6.063, 6.568, 18.974], [1.171, 8.702, 17.551], [5.406, 0.13, 13.614], [10.05, 4.643, 15.577], [8.691, 4.873, 17.179], [8.881, 8.721, 13.549], [6.127, 8.6, 13.633], [9.944, 8.303, 15.113], [0.887, 6.689, 19.238], [6.529, 10.114, 10.372], [0.617, 5.81, 16.937], [10.067, 4.391, 12.328], [4.865, 9.545, 11.021], [2.463, 3.039, 17.192], [3.548, 0.481, 12.629], [0.043, 1.488, 15.616], [3.479, 3.529, 15.338], [9.642, 6.155, 14.247], [3.206, 2.236, 13.781]]}, "structure_after_r2SCAN": {"cell_angstrom": [10.5, 10.5, 28.0], "elements": "O O O O O Si Si O O O O O O O Si O O Si O O O Si Si Si Si O O Si O O O Si O Si O O O O O O O Si O O O Si O Si O O Si Si O O Si O Si O O Si Si O O O Si O Si O O Si O Si Hf Hf Hf Hf Hf O O O O Hf O O Hf O Hf Hf Hf O O O O Hf O Hf O O O O O O O O O O O O O O O Hf Hf O Hf O Hf O O O Hf O Hf O O O O Hf O Hf O Hf Hf Hf O O O O O O O O O Hf Sc O O Sc Sc O O O Sc O Sc O O O Sc O Sc O O Sc", "tags": "11101111001111100001111010001011000001101101100001000001001011000110000121212121212221212211122211122221221121121221221211112211111121221221221111111111111111111111", "positions_angstrom": [[2.97, 8.516, 12.371], [2.383, 9.993, 10.26], [2.317, 4.569, 9.754], [6.349, 4.383, 5.536], [7.151, 0.238, 12.21], [3.366, 9.837, 11.54], [2.215, 7.585, 13.457], [9.132, 6.592, 11.392], [3.03, 7.819, 5.888], [0.044, 4.913, 8.266], [10.109, 0.325, 9.719], [9.581, 3.006, 14.239], [7.087, 3.077, 15.311], [5.775, 4.803, 13.805], [10.276, 1.827, 10.299], [4.617, 9.996, 6.056], [5.6, 1.878, 5.542], [1.66, 4.864, 8.322], [2.139, 3.711, 7.29], [3.279, 6.661, 14.281], [7.498, 8.579, 11.185], [6.485, 3.356, 13.833], [2.577, 9.846, 8.671], [7.954, 4.515, 5.8], [8.356, 7.492, 10.322], [3.749, 8.804, 8.237], [10.024, 2.492, 7.222], [2.183, 3.877, 5.669], [7.167, 6.754, 9.434], [4.959, 3.397, 7.615], [9.783, 1.901, 11.838], [10.134, 6.076, 12.552], [3.728, 3.622, 5.239], [8.817, 10.15, 5.936], [9.662, 0.844, 5.204], [1.021, 2.878, 5.074], [1.15, 9.013, 8.234], [5.319, 2.259, 13.507], [6.84, 9.167, 8.687], [2.187, 6.271, 7.727], [1.133, 6.713, 12.555], [2.602, 3.161, 10.541], [5.723, 0.973, 8.014], [9.511, 8.296, 9.511], [3.105, 0.848, 8.07], [6.803, 7.678, 8.087], [1.872, 5.429, 5.261], [10.202, 9.527, 8.718], [5.679, 7.827, 6.918], [1.319, 2.236, 10.119], [5.149, 3.364, 5.987], [10.038, 2.383, 5.594], [9.385, 9.998, 7.437], [8.171, 4.303, 7.415], [5.798, 0.552, 6.432], [3.975, 2.481, 9.862], [9.48, 3.697, 8.163], [8.848, 3.365, 5.054], [7.619, 3.336, 12.633], [4.233, 8.568, 6.723], [7.486, 9.2, 12.724], [9.275, 2.921, 9.567], [7.244, 10.468, 6.053], [8.555, 5.945, 5.283], [9.135, 7.288, 6.003], [2.724, 3.371, 12.103], [4.347, 1.966, 8.377], [8.223, 7.359, 7.362], [0.26, 7.228, 6.18], [1.817, 6.752, 6.216], [8.934, 8.699, 5.201], [9.23, 3.176, 12.686], [0.737, 1.633, 22.27], [4.775, 5.058, 18.58], [3.331, 3.383, 21.185], [10.011, 8.488, 18.499], [8.58, 6.883, 21.161], [3.514, 3.351, 18.958], [2.215, 5.132, 20.889], [6.437, 8.976, 17.445], [7.46, 5.134, 20.877], [4.557, 5.413, 15.19], [4.702, 3.387, 22.658], [7.144, 10.377, 22.695], [5.996, 1.631, 22.281], [9.147, 10.349, 18.833], [3.332, 6.885, 21.182], [7.337, 3.262, 17.304], [8.578, 10.383, 21.16], [1.889, 3.38, 22.706], [6.569, 1.302, 17.675], [8.807, 8.207, 16.777], [9.61, 10.337, 15.588], [5.997, 5.133, 22.278], [9.946, 3.382, 22.636], [0.741, 5.13, 22.271], [3.689, 8.495, 16.919], [5.982, 4.9, 16.914], [0.819, 3.473, 15.913], [4.742, 1.639, 20.699], [4.742, 8.633, 20.698], [7.145, 6.883, 22.692], [1.887, 6.883, 22.698], [1.09, 1.158, 17.332], [7.461, 8.632, 20.874], [9.989, 1.636, 20.68], [0.827, 3.594, 18.557], [8.977, 1.912, 16.957], [9.989, 8.637, 20.682], [6.0, 3.419, 18.859], [1.821, 1.094, 14.765], [5.998, 8.63, 22.276], [7.266, 6.755, 17.203], [7.145, 3.384, 22.694], [0.741, 8.634, 22.269], [3.491, 6.959, 19.07], [3.33, 10.386, 21.181], [4.701, 10.386, 22.653], [6.01, 6.981, 15.674], [1.886, 10.383, 22.702], [2.535, 10.392, 16.192], [8.733, 6.868, 18.984], [4.8, 1.687, 18.577], [3.969, 10.34, 19.079], [9.948, 6.884, 22.636], [4.701, 6.884, 22.658], [3.356, 5.384, 17.078], [4.83, 8.535, 18.605], [4.077, 10.185, 14.918], [2.126, 7.067, 17.451], [1.442, 8.467, 14.602], [10.132, 5.206, 18.535], [8.578, 3.384, 21.162], [10.216, 1.876, 18.563], [2.213, 1.635, 20.886], [9.989, 5.131, 20.684], [8.782, 3.448, 19.019], [2.216, 8.636, 20.888], [4.739, 5.138, 20.698], [3.626, 1.481, 16.979], [9.945, 10.389, 22.635], [7.46, 1.632, 20.883], [6.765, 10.454, 15.193], [7.903, 10.461, 16.736], [5.476, 8.878, 15.438], [5.993, 6.761, 18.733], [1.108, 8.892, 17.313], [5.384, 0.289, 13.356], [9.994, 4.783, 15.394], [8.62, 5.055, 16.964], [8.863, 8.85, 13.403], [6.096, 8.764, 13.445], [9.945, 8.467, 14.958], [0.829, 6.891, 19.006], [6.552, 10.242, 10.219], [0.546, 5.987, 16.726], [10.115, 4.475, 12.237], [4.872, 9.78, 10.95], [2.43, 3.243, 16.978], [3.458, 0.62, 12.503], [0.003, 1.643, 15.406], [3.538, 3.659, 15.192], [9.649, 6.308, 14.102], [3.184, 2.332, 13.684]]}, "run_times": ["melt and quench of 2 cells with the learned potential PET-MAD, 64 runs (164 atoms): 3,988 to 5,623 s each on 4 vCPUs (AMD EPYC).", "r²SCAN relaxation, 127 runs (164 atoms): 100 to 1,087 s each on 16 vCPUs (AMD EPYC, Intel Xeon).", "HSE06 single point, 4 runs (164 atoms): 388 to 533 s each on 16 vCPUs (AMD EPYC)."]}